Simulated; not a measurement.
{"formula": "CaY7", "space_group": "Fm-3m", "property": "a calculation that gave no result", "of": {"calculation": "magnetocrystalline anisotropy", "settings": {"functional": "r2SCAN", "self-consistent": false}}, "method": {"name": "magnetocrystalline anisotropy, for the crystal as relaxed in r²SCAN", "program": "dft"}, "notes": ["The remaining notes are on the crystal's structure and ground state.", "r²SCAN can give a metal moments that are too large, or that the real one lacks, and can choose the wrong order."], "caution": "The crystal's structure or ground state is in some doubt; see the notes after the results.", "structure": {"cell": {"a": 10.357}, "sites": [["Ca", "4a", 0, 0, 0], ["Y", "4b", 0.5, 0.5, 0.5], ["Y", "24d", 0, 0.25, 0.25]], "relaxed_in": "r²SCAN", "starting_structure": "a calculated one from the Alexandria database"}, "ground_state": {"method": "r²SCAN", "program": "dft", "energy_above_hull_meV_per_atom": 97, "magnetic_order": "antiferromagnetic"}, "notes_on_the_results": {"notes": ["The anisotropy is not settled, since the spins' response to spin–orbit coupling could not be solved.", "The remaining notes are on the crystal's structure and ground state.", "In its magnetic order, a distortion strains the crystal by up to 1.1%, which is averaged out in the structure that is given."]}, "run_times": {"this_calculation": ["r²SCAN single point with force-theorem magnetic anisotropy, stopped by an error (16 atoms, 108 k-points, spin-polarised): 82 s on 16 vCPUs (AMD EPYC)."]}}